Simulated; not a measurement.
{"formula": "RbSrBr3", "space_group": "R-3", "property": "relaxed structure and formation energy", "method": {"name": "r²SCAN+rVV10", "program": "dft"}, "notes": ["A learned potential took the relaxation's first steps, and DFT finished it. No distortion of lower symmetry was looked for, except any that an order of spins or orbitals brings, so the crystal may be unstable against one.", "The hull is built from a list of measured and predicted phases of these elements, in the same method. Most of those were relaxed by a learned potential and then loosely by DFT, which in a few left the potential's cell as it was.", "The formation energy is relative to bcc Rb, fcc Sr (ferromagnetic in r²SCAN+rVV10, unlike the real metal; the moments lower that metal by about 8 meV per Sr atom) and solid Br₂.", "The gap of a halide in r²SCAN+rVV10 is typically 25 to 35% too narrow, by our tests."], "values": {"formation_energy_eV_per_atom": -2.221, "energy_above_hull_meV_per_atom": 54, "cohesive_energy_eV_per_atom": 3.66, "band_gap_eV": 5.1, "gap_is_direct": true, "least_direct_gap_eV": 5.1, "density_g_per_cm3": 3.38, "volume_Å3_per_atom": 40.56, "magnetic_order": "none", "dimensions_of_bonding": 3, "is_polar": false, "nearest_neighbours_Å": {"Sr–Br": 3.03, "Rb–Br": 3.35}, "neighbours": {"Rb": "6 Br (3 at 3.35 and 3 at 3.47 Å) [RbBr₆ octahedron, angles 73 to 106°]", "Sr": "6 Br (3 at 3.03 and 3 at 3.07 Å) [SrBr₆ octahedron, angles 81 to 100°]", "Br": "2 Sr at 3.03 and 3.07 Å and 2 Rb at 3.35 and 3.47 Å"}, "lowest_mixture_of_other_formulas": [{"formula": "RbSr2Br5", "space_group": "P2_1/c", "share_of_atoms": 0.8, "formation_energy_eV_per_atom": -2.347, "structure_is_from": "the Materials Project"}, {"formula": "RbBr", "space_group": "Pm-3m", "share_of_atoms": 0.2, "formation_energy_eV_per_atom": -1.985, "structure_is_from": "the Materials Project"}], "energy_above_that_mixture_meV_per_atom": 54}, "structure": {"cell": {"a": 8.011, "c": 21.898}, "sites": [["Rb", "6c", 0, 0, 0.138], ["Sr", "6c", 0, 0, 0.3419], ["Br", "18f", 0.0169, 0.3952, 0.9201]], "relaxed_in": "r²SCAN+rVV10", "before_relaxation": {"source": "a calculated one from the Alexandria database", "space_group": "R-3", "cell": {"a": 8.103, "c": 22.798}, "sites": [["Rb", "6c", 0, 0, 0.1406], ["Sr", "6c", 0, 0, 0.3416], ["Br", "18f", 0.017, 0.3917, 0.9229]]}}, "notes_on_the_results": {"notes": ["Through its 6 Br, Sr shares edges with 3 Sr. That count leaves out Rb.", "Another structure of this formula, one built by analogy with a form of RbSrI₃, in space group Cmcm, lies 36 meV per atom below the crystal. That structure has a formation energy of −2.257 eV per atom and 36.6 Å³ per atom, and is listed with 10 atoms in its primitive cell. On its own mesh of k-points, that structure's gap is 5.1 eV in r²SCAN+rVV10.", "The RbBr in the mixture lies 3 meV per atom below its usual form, which is in space group Fm-3m (COD 9009737).", "No moments survive from a start with parallel spins.", "The band gap is direct, at Γ."], "on_the_method": {"known_error": "On compounds with a large volume per atom in our tests, it missed measured formation enthalpies by 0.06 eV per atom and volumes by 1.7% on average. Its competing phases and elements may have used any of our builds. Put on one zero, their energies agreed within 0.13 meV per atom in nine of ten, but about one magnetic run in fifty ended in another state."}}, "run_times": {"relaxation_and_ground_state": ["The learned potential PET-MAD, first guess at the structure, which DFT may not use (10 atoms): 10 s on 4 vCPUs (Intel Xeon).", "r²SCAN+rVV10 single point (10 atoms, 25 k-points, spin-polarised): 4 s on 4 vCPUs (AMD EPYC).", "r²SCAN+rVV10 relaxation (10 atoms, 25 k-points, 6 steps): 11 s on 4 vCPUs (AMD EPYC).", "r²SCAN+rVV10 relaxation (10 atoms, 100 k-points, 2 steps): 13 s on 16 vCPUs (Intel Xeon).", "r²SCAN+rVV10 single point with band energies (10 atoms, 3×3×3 k-mesh, bands at 43 k-points): 4 s on 16 vCPUs (AMD EPYC).", "r²SCAN+rVV10 single point with band energies (10 atoms, 3×3×3 k-mesh, bands at 3 k-points): 5 s on 4 vCPUs (AMD EPYC).", "Together these used 6.5 vCPU-minutes."]}}